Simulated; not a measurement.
{"material": "amorphous W₆₀Si₂₀N₂₀", "nominal_atomic_percent": {"N": 20, "Si": 20, "W": 60}, "how_its_cells_were_made": "The learned potential PET-MAD-S 1.6 cooled 6 melts of about 100 atoms (starting temperature 3800 to 4300 K) at 84 to 95 K/ps, with its pressure corrected to DFT's, to 45% of their starting temperature, and then to 300 K in a few ps. VASP, in r²SCAN at one k-point, without spin, then relaxed each glass's atoms and volume at 0 K. Springs keep nitrogen atoms from pairing while a cell is hot, so a real melt might lose that nitrogen as gas. So fast a quench leaves more disorder than a real glass has, and the composition may really crystallise or unmix. A quench can leave far fewer Si–N bonds than a sputtered film has.", "cell": "Number 6 of 6. One cell's values scatter about the glass's.", "atoms_in_the_cell": {"N": 20, "Si": 20, "W": 60}, "structure": {"method": "A learned potential's quench, relaxed in r²SCAN by VASP.", "cubic_cell_side_angstrom": 11.162, "positions_angstrom": {"N": [[5.37, 4.03, 1.9], [10.45, 0.86, 0.31], [9.0, 4.96, 7.75], [9.31, 9.53, 0.45], [8.45, 3.84, 3.54], [4.19, 3.92, 8.33], [9.14, 10.44, 8.87], [7.2, 8.69, 2.38], [5.36, 2.69, 10.71], [7.11, 8.78, 8.67], [3.03, 6.49, 8.06], [7.48, 6.56, 5.71], [10.88, 10.19, 2.56], [7.13, 0.28, 7.1], [8.25, 6.71, 10.84], [7.73, 6.14, 2.33], [6.27, 0.15, 2.15], [5.58, 8.38, 6.44], [7.88, 0.58, 10.82], [7.77, 2.6, 1.59]], "Si": [[5.15, 9.31, 10.86], [1.64, 3.54, 3.15], [10.83, 6.6, 1.98], [9.78, 6.54, 8.26], [4.65, 7.0, 1.02], [3.57, 4.87, 4.34], [2.65, 4.73, 10.54], [9.79, 3.69, 10.57], [2.02, 0.2, 0.99], [0.63, 8.02, 9.79], [9.28, 9.4, 5.51], [9.62, 2.38, 5.7], [2.75, 8.96, 1.67], [7.07, 4.26, 4.61], [9.88, 6.07, 4.59], [4.42, 0.38, 9.7], [0.82, 1.56, 4.44], [1.68, 8.28, 4.83], [7.88, 2.13, 3.35], [9.0, 0.02, 0.95]], "W": [[0.72, 3.43, 9.38], [5.35, 6.6, 5.42], [7.02, 10.87, 9.14], [10.78, 4.66, 6.56], [11.1, 10.07, 8.46], [2.56, 10.95, 7.91], [7.03, 2.11, 6.06], [0.54, 4.3, 1.05], [2.97, 0.98, 5.54], [1.12, 5.88, 3.9], [1.62, 10.45, 3.32], [0.06, 8.97, 0.98], [1.12, 5.86, 8.59], [4.57, 3.72, 6.31], [8.86, 2.99, 8.03], [7.84, 5.15, 9.59], [3.85, 9.37, 5.69], [9.16, 0.29, 6.91], [8.66, 7.71, 1.34], [5.71, 1.95, 1.55], [5.05, 0.68, 7.17], [1.92, 6.82, 0.75], [1.76, 3.48, 5.76], [5.98, 2.98, 8.62], [0.94, 0.85, 10.08], [5.29, 4.68, 11.07], [0.27, 1.8, 1.78], [9.55, 1.13, 9.63], [7.64, 10.4, 3.34], [6.72, 9.95, 5.78], [7.53, 2.67, 10.75], [5.04, 5.67, 8.25], [3.44, 7.21, 3.33], [10.44, 3.68, 3.77], [11.0, 7.5, 6.32], [6.29, 7.31, 10.12], [3.38, 4.68, 1.9], [5.16, 0.3, 4.1], [0.54, 10.34, 5.9], [0.45, 1.64, 7.38], [5.87, 5.73, 2.87], [4.96, 9.14, 8.27], [2.58, 9.67, 10.31], [10.55, 8.46, 3.62], [8.68, 4.46, 1.61], [7.11, 5.02, 6.93], [5.13, 3.01, 3.78], [2.75, 6.32, 6.08], [4.38, 10.85, 1.37], [5.29, 8.91, 3.07], [9.91, 0.44, 3.69], [3.09, 1.68, 2.76], [8.01, 7.88, 7.07], [7.89, 7.66, 4.07], [2.08, 8.38, 7.68], [3.32, 2.32, 0.07], [10.31, 6.19, 10.66], [2.98, 2.37, 8.28], [3.5, 7.23, 9.86], [8.83, 8.58, 9.86]]}}, "density": {"method": "The volume that VASP's r²SCAN gave after the learned potential's quench.", "known_error": "Against 31 measured amorphous metals it was 3% high on average, and its root-mean-square error in a change was 9%.", "g_per_cm3": 14.2}, "resistivity": {"method": "Calculated by the Kubo–Greenwood formula, in r²SCAN without spin, by our plane-wave PAW DFT code, at 500 eV on a shifted 3×3×3 mesh. The formula's delta function is broadened to a half-width of 0.1 eV at 1/e of its height. The conductivity is averaged over the axes. The structure is VASP's relaxed one, with no thermal motion, so the temperature enters only by the Fermi function. Spin–orbit coupling, localisation beyond the cell, and a real sample's impurities, voids and surfaces are left out.", "known_error": "It narrowly missed our bar on 93 measured amorphous metals with under 40% of Mn, Fe and Co. It was about 10% low on average, and the root-mean-square error of the logarithm was 26% (32% among films), against 53% for one constant. By a split made afterwards, the 71 that are based on transition metals give 21% against 28%, with 83% of clearly different pairs in the right order, where our bar is 85%. All ten that measure over 300 µΩ cm came out at 0.4 to 0.7 of that. Only one of the 93 held nitrogen, and none was a boride or phosphide of an early transition metal.", "cautions": ["Some of these results are doubtful; see the notes after them."], "at_300_k_microohm_cm": 219.0, "at_other_broadenings_microohm_cm": {"0.05 eV": 234.0, "0.2 eV": 206.0, "0.4 eV": 192.0}, "notes_on_the_results": {"cautions": ["In this cell, the program found no broadening at which the conductivity is level at 300 K.", "The ten checked alloys that were calculated at over 200 µΩ cm came out at 0.5 to 1.4 of their measured values, and mostly too low."]}}, "density_of_states": {"method": "Our sums over the same levels, in r²SCAN without spin, by our plane-wave PAW DFT code, each broadened by exp(−x²/s²) with s = 0.15 eV, and counting both spins.", "known_error": "It wasn't checked against measurements. A measured Sommerfeld coefficient is larger than the bare one, by the electrons' coupling to vibrations and spins.", "at_the_fermi_level_per_ev_and_atom": 0.44}, "run_times": ["r²SCAN ground state and Kubo–Greenwood sums in our DFT code (100 atoms): 175 s on 16 vCPUs (AMD EPYC)."]}